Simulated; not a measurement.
{"formula": "Ag2Cu3Cl8", "space_group": "P-1", "property": "magnetic ground state among collinear orders", "method": {"name": "r²SCAN", "program": "dft", "known_error": "On insulators without a U in our tests, it told rightly whether a magnet has a net moment or is an antiferromagnet in 124 of 135, missed measured ordered moments by 0.4 μB on average, and gave an order to 9 of 22 that really have none. Its competing phases and elements may have used any of our builds. Put on one zero, their energies agreed within 0.13 meV per atom in nine of ten, but about one magnetic run in fifty ended in another state."}, "notes": ["The moments are spins alone, and a site's is that within a sphere whose radius is about 0.4 of its atom's shortest bond.", "A label such as Cu1 counts that element's sites, in the structure's order.", "r²SCAN binds monovalent Cu in halides too weakly against divalent Cu and the metal, by 0.3 to 0.5 eV for each Cu atom in our tests against measurement. So it makes the real CuCl, CuBr and CuI unstable, and halides with less Cu too stable."], "caution": "Some of these results are doubtful; see the notes after them.", "structure": {"cell": {"a": 6.696, "b": 6.748, "c": 7.034, "alpha": 91.23, "beta": 91.91, "gamma": 113.72}, "sites": [["Ag", "2i", 0.4236, 0.7105, 0.1015], ["Cu", "1a", 0, 0, 0], ["Cu", "2i", 0.005, 0.7558, 0.5071], ["Cl", "2i", 0.204, 0.3365, 0.8923], ["Cl", "2i", 0.2211, 0.0862, 0.3942], ["Cl", "2i", 0.2294, 0.5886, 0.4189], ["Cl", "2i", 0.2351, 0.8755, 0.8627]], "relaxed_in": "r²SCAN", "starting_structure": "a calculated one from the Alexandria database"}, "values": {"magnetic_order": "antiferromagnetic", "kind_of_order_is_decided_in_this_method": true, "net_moment_μB_per_formula_unit": 0.0, "site_moments_μB": {"Cu1": [0.54, -0.54], "Cu2": [0.56, -0.56], "Cl2": [0.16, -0.16], "Cl1": [0.08, -0.08], "Cl4": [0.08, -0.08]}, "list_of_orders": [{"order": "the ground state's order (spins opposed in none of the Cu–Cu pairs at 3.34 Å, all at 3.43 Å, all at 3.86 Å, none at 6.18 Å and half at 6.21 Å)", "energy_meV_per_magnetic_atom": -7.4}, {"order": "spins opposed in none of the Cu–Cu pairs at 3.34 Å, all at 3.43 Å, none at 3.86 Å, all at 6.18 Å and half at 6.21 Å", "energy_meV_per_magnetic_atom": -6.6}, {"order": "spins opposed in all of the Cu–Cu pairs at 3.34 Å, none at 3.43 Å, half at 3.86 Å, half at 6.18 Å and half at 6.21 Å", "energy_meV_per_magnetic_atom": -5.6}, {"order": "spins opposed in none of the Cu–Cu pairs at 3.34 Å, none at 3.43 Å, all at 3.86 Å, all at 6.18 Å and all at 6.21 Å", "energy_meV_per_magnetic_atom": -0.1}, {"order": "parallel spins", "energy_meV_per_magnetic_atom": 0}]}, "ground_state": {"method": "r²SCAN", "program": "dft", "energy_above_hull_meV_per_atom": 27}, "notes_on_the_results": {"notes": ["By their coarse meshes of k-points, the list's energies can be several meV off.", "The crystal's relaxation began in space group C2/m with 13 atoms in the primitive cell, and didn't keep that symmetry.", "Spins are parallel out to 3.33 Å, and opposed in all of the Cu2–Cu2 pairs at 3.43 Å and in all of the Cu1–Cu2 pairs at 3.81 Å. The spins form alternating (010) layers, 1.5 to 3.2 Å apart.", "This is the lowest state found from 15 collinear starts. The list's distances and energies, per Cu, are from rougher runs with fewer k-points, on the structure relaxed from parallel spins. With the two compared states relaxed and with the full k-points, this state lies 8.8 meV per Cu below parallel spins. The list leaves out further states, from +0.3 up.", "Without a U, the gap in r²SCAN of a compound with moments on an open d shell can be several times too narrow."]}}